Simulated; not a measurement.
{"formula": "Sr2FeMoO6", "space_group": "Fm-3m", "property": "surface energy and work function", "of": {"face": "(3 3 1)", "terminations": ["2 O (out of SrO3), with SrO (out of SrO3) at 0.88 Å and Mo at 1.33 Å beneath it as cut", "2 O (out of SrO3), with Fe at 0.43 Å, SrO (out of SrO3) at 0.88 Å and Mo at 1.33 Å beneath it as cut"]}, "method": {"name": "r²SCAN on a slab", "program": "dft", "known_error": "In our r²SCAN tests on four faces of Fe and Ni, work functions were 0.25 to 1.0 eV too low, and Fe's mean surface energy matched measurement; other magnets' are untested."}, "notes": ["The slab was started in the crystal's magnetic order, and no other was tried at the face.", "The surface stress is rough: in our test on one face of a metal, it went from 0.8 to 1.9 N/m with the mesh and the thickness.", "The moments are sizes, for each element's outermost atoms, however deep those lie. Each is within a sphere whose radius is about 0.4 of its atom's shortest bond, so a change in that bond at the face changes the value by that alone.", "The cut isn't flat, but goes round some atoms.", "The cut breaks 26.5 Sr–O (2.79 Å) and 10.3 Fe–O (2.01 Å) bonds per nm², for the two new faces together.", "The slab's two sides differ, so its energy and stress are their means, and any pair of numbers is in the order of the terminations.", "In r²SCAN+U (U = 2.5 eV on Fe and 2.7 eV on Mo) the crystal is a metal. Here it's relaxed and cut without the U, which our slabs keep only for closed shells, or for magnets with a clear gap. The slab's d or f electrons may still have settled in other orbitals than the crystal's, which isn't checked directly.", "The slab's atoms weren't shaken in DFT, so any distortion that orders the orbitals at the face may have been missed. In our tests with a U on six faces whose ions have a choice of orbitals, shaking lowered two surface energies, by 12 and 23%.", "The slab is bare and stoichiometric. A learned potential (PET-OMat) chose its cut and starting positions, from which r²SCAN relaxed it, with its middle held. A reconstruction may have been missed, and no other thickness was tried.", "The remaining notes are on the crystal's structure and ground state.", "A measured crystal that otherwise matches it is reported with a distortion to a lower symmetry, which the calculated one lacks.", "Without a U, r²SCAN can turn an insulating oxide or halide with moments into a metal.", "r²SCAN can give a metal moments that are too large, or that the real one lacks, and can choose the wrong order."], "caution": "The crystal's structure or ground state is in some doubt; see the notes after the results.", "values": {"mean_surface_energy_J_per_m2": 1.16, "work_function_eV": [3.87, 3.77], "mean_tensile_surface_stress_averaged_over_directions_N_per_m": 0.0, "outer_atoms_move_out_from_slab_middle_A": [{"O": -0.13}, {"O": -0.11}], "moment_within_spheres_of_topmost_atoms_μB": [{"Fe": 3.34}, {"Fe": 2.97}], "their_moment_within_spheres_in_the_crystal_μB": [{"Fe": 3.74}, {"Fe": 3.74}]}, "structure": {"cell": {"a": 7.892}, "sites": [["Sr", "8c", 0.25, 0.25, 0.25], ["Fe", "4a", 0, 0, 0], ["Mo", "4b", 0.5, 0.5, 0.5], ["O", "24e", 0.2549, 0, 0]], "relaxed_in": "r²SCAN", "starting_structure": "a measured one from the Crystallography Open Database", "slab": {"atoms": 60, "thickness_A": 10.9, "surface_cell": {"a": 5.58, "b": 12.48, "gamma": 102.9}}}, "ground_state": {"method": "r²SCAN", "program": "dft", "energy_above_hull_meV_per_atom": 0, "magnetic_order": "ferrimagnetic"}, "notes_on_the_results": {"notes": ["The remaining notes are on the crystal's structure and ground state.", "An atom of Fe has a shortest bond of 2.01 Å, against 1.86 in the starting structure. So it may have ended in a higher spin state than the real crystal's, and then the structure, moments and gap aren't the real one's.", "The crystal's relaxation began in space group I4/mmm with 10 atoms in the primitive cell, and ended within 0.03 Å of the higher symmetry of space group Fm-3m.", "The Fe ions lie on a symmetry axis and, by a rough count from the net moment, may have their d level partly filled. Uniform strains that split it led to no clearly lower state, but no run started from a Jahn–Teller distortion that alternates from ion to ion. So r²SCAN could have missed a gap that needs such a distortion, or an order of the orbitals or charges."]}, "run_times": {"this_property": ["The learned potential PET-OMat, first guess at the structure, which DFT may not use (10 atoms): 8 s on 4 vCPUs (Intel Xeon).", "The learned potential PET-OMat, screening and relaxations of candidate slabs, 4 runs (at most 96 atoms): from 53 s (1 face) to 3.4 min (8 faces) on 16 vCPUs (Intel Xeon), summing to 8.3 min.", "r²SCAN relaxation in a fixed cell, 4 runs (spin-polarised, cell with vacuum): from 50 s (30 atoms, 49 k-points, 6 steps) to 7.4 min (60 atoms, 21 k-points, 9 steps) on 16 vCPUs (AMD EPYC), summing to 12 min.", "r²SCAN single point, 7 runs (spin-polarised): from 41 s (30 atoms, 100 k-points, cell with vacuum) to 7.4 min (60 atoms, 50 k-points, cell with vacuum) on 16 vCPUs (AMD EPYC), summing to 16 min.", "r²SCAN single point (10 atoms, 1,500 k-points, spin-polarised): 2.1 min on 4 vCPUs (AMD EPYC).", "Together these used 9.8 vCPU-hours.", "These runs were for 4 cuts of its faces together."]}}